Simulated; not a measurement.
{"formula": "As4Se2S3", "space_group": "C2/c", "property": "vacancy", "of": {"defect": "S vacancy", "charge": 0}, "method": {"name": "r²SCAN+rVV10 supercell, relaxed in a fixed cell", "program": "dft", "known_error": "In 25 pure metals the vacancy's energy was 0.3 eV from the measured one on average and up to 1.1 eV off, and five vacancies other than O's in compounds with a gap were 0.2 to 1.1 eV too low; no alloy or metallic compound was checked, and of magnetic compounds only two oxides, whose O vacancies were 0.3 and 0.9 eV too high."}, "notes": ["Only the neutral defect was calculated, though in a crystal with a gap a charged one may cost less.", "An element's sites are numbered in the order in which the structure lists them."], "caution": "The crystal's structure or ground state is in some doubt; see the notes after the results.", "values": {"formation_energy_with_its_atom_put_in_its_element_eV": null, "element_as": null, "change_of_net_moment_muB": null}, "structure": {"cell": {"a": 9.996, "b": 11.161, "c": 8.758, "beta": 109.2}, "sites": [["As", "8f", 0.1029, 0.0693, 0.1504], ["As", "8f", 0.1064, 0.4435, 0.4834], ["Se", "8f", 0.1782, 0.3725, 0.9019], ["S", "4e", 0, 0.3389, 0.25], ["S", "8f", 0.0788, 0.1266, 0.5742]], "relaxed_in": "r²SCAN+rVV10", "starting_structure": "a calculated one from the Alexandria database"}, "ground_state": {"method": "r²SCAN+rVV10", "program": "dft", "energy_above_hull_meV_per_atom": 93, "magnetic_order": "none"}, "notes_on_the_results": {"notes": ["Its energy isn't settled. Of the 52 atoms over 5.0 Å away, it moves 19 by more than the 0.5 Å that is allowed. The largest such move is Se's 1.36 Å, so the supercell may be too small for it, or the crystal unstable. The crystal itself has a lower form, into which the defect lets it relax. With the atom put back, the supercell of 72 atoms relaxes to 4 meV per atom under the crystal, or 0.26 eV in all. There Se has moved furthest, by 1.34 Å, and to within 0.1 Å the space group is P1. In a supercell of 72 atoms that repeats every 11.2 Å, the calculation gave 0.39 eV for the vacancy on S2, against orthorhombic S₈ (space group Fddd). The vacancy is set against the supercell relaxed without it, which lies 0.26 eV under the undistorted crystal. A lone vacancy's energy in this crystal may be very different, so nothing here counts as a value. A learned potential (PET-OMat) gave DFT its first guess.", "The remaining notes are on the crystal's structure and ground state.", "At its size, the gap in r²SCAN+rVV10 is typically 20 to 40% too narrow, by our tests, and can be under half the real one."]}, "run_times": {"this_property": ["The learned potential PET-OMat, relaxations of a supercell with a vacancy (71 atoms, 2 defect positions): 2.2 min on 16 vCPUs (AMD EPYC).", "r²SCAN+rVV10 relaxation in a fixed cell, 7 runs (9 k-points): from 2.2 min (71 atoms, 14 steps) to 7.3 min (71 atoms, 20 steps) on 16 vCPUs (AMD EPYC), summing to 28 min.", "r²SCAN+rVV10 single point, 20 runs: from 29 s (18 atoms, 120 k-points) to 2.0 min (71 atoms, 30 k-points) on 16 vCPUs (AMD EPYC), summing to 28 min.", "r²SCAN+rVV10 single point (18 atoms, 36 k-points): 19 s on 4 vCPUs (AMD EPYC).", "Together these used 16 vCPU-hours.", "Its runs, timed or not, include those on the perfect crystal, but not any shared ones behind its element's energy."]}}